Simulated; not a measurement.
{"formula": "Y3MgPd2CuAl2", "space_group": "Amm2", "property": "relaxed structure and formation energy", "method": {"name": "r²SCAN", "program": "dft", "known_error": "On alloys and other crystals with few anions or none in our tests, it missed measured formation enthalpies by 0.05 eV per atom and volumes by 1.5% on average. Its competing phases and elements may have used any of our builds. Put on one zero, their energies agreed within 0.13 meV per atom in nine of ten, but about one magnetic run in fifty ended in another state."}, "notes": ["A learned potential took the relaxation's first steps, and DFT finished it. No distortion of lower symmetry was looked for, except any that an order of spins or orbitals brings, so the crystal may be unstable against one.", "The hull is built from a list of measured and predicted phases of these elements, in the same method. Most of those were relaxed by a learned potential and then loosely by DFT, which in a few left the potential's cell as it was.", "In our tests the cohesive energies of 22 transition metals missed by 0.4 eV per atom on average, and a compound carries its elements' errors in proportion.", "The states at the Fermi level are averaged over about 0.1 eV.", "A label such as Y1 counts that element's sites, in the structure's order.", "Our list of phases has no other structure of this formula, so none was compared."], "structure": {"cell": {"a": 3.926, "b": 12.54, "c": 7.377}, "sites": [["Y", "2a", 0, 0, 0], ["Y", "4d", 0, 0.2105, 0.3891], ["Mg", "2b", 0.5, 0, 0.3575], ["Pd", "4e", 0.5, 0.1714, 0.091], ["Cu", "2a", 0, 0, 0.6082], ["Al", "4e", 0.5, 0.1166, 0.7135]], "relaxed_in": "r²SCAN", "before_relaxation": {"source": "a calculated one from the Open Quantum Materials Database", "space_group": "Amm2", "cell": {"a": 3.961, "b": 12.578, "c": 7.375}, "sites": [["Y", "2a", 0, 0, 0], ["Y", "4d", 0, 0.2094, 0.3939], ["Mg", "2b", 0.5, 0, 0.3578], ["Pd", "4e", 0.5, 0.1704, 0.0941], ["Cu", "2a", 0, 0, 0.6084], ["Al", "4e", 0.5, 0.1185, 0.7181]]}}, "values": {"formation_energy_eV_per_atom": -0.691, "energy_above_hull_meV_per_atom": 6, "cohesive_energy_eV_per_atom": 4.4, "band_gap_eV": 0.0, "states_at_fermi_level_per_eV_per_atom": 0.63, "unenhanced_sommerfeld_coefficient_mJ_per_K2_per_mol_of_atoms": 1.49, "density_g_per_cm3": 5.68, "volume_Å3_per_atom": 20.18, "magnetic_order": "none", "dimensions_of_bonding": 3, "is_polar": true, "nearest_neighbours_Å": {"Cu–Al": 2.57, "Mg–Cu": 2.7, "Pd–Al": 2.81, "Y–Pd": 2.88, "Y–Cu": 2.89}, "neighbours": {"Y1": "1 Cu at 2.89 Å, 4 Pd at 2.99 Å, 4 Al at 3.23 Å and 2 Mg at 3.29 Å", "Y2": "4 Pd (2 at 2.88 and 2 at 2.99 Å), 1 Cu at 3.09 Å, 4 Al (2 at 3.20 and 2 at 3.31 Å) and 2 Mg at 3.30 Å", "Mg": "2 Cu at 2.70 Å, 2 Pd at 2.91 Å, 2 Al at 3.01 Å and 6 Y (2 at 3.29 and 4 at 3.30 Å)", "Pd": "2 Al at 2.81 and 2.87 Å, 6 Y (2 at 2.88 and 4 at 2.99 Å) and 1 Mg at 2.91 Å", "Cu": "4 Al at 2.57 Å, 2 Mg at 2.70 Å and 3 Y (1 at 2.89 and 2 at 3.09 Å)", "Al": "2 Cu at 2.57 Å, 2 Pd at 2.81 and 2.87 Å, 1 Al at 2.92 Å, 1 Mg at 3.01 Å and 6 Y (2 at 3.20, 2 at 3.23 and 2 at 3.31 Å)"}, "shortest_distances_of_other_pairs_Å": {"Y–Y": 3.72, "Mg–Mg": 3.93, "Pd–Pd": 3.93, "Cu–Cu": 3.93}, "lowest_mixture_of_other_formulas": [{"formula": "Y3Pd2CuAl3", "space_group": "P-62m", "share_of_atoms": 0.5, "formation_energy_eV_per_atom": -0.774, "structure_is_from": "OQMD"}, {"formula": "YMgPd", "space_group": "P-62m", "share_of_atoms": 0.333, "formation_energy_eV_per_atom": -0.688, "structure_is_from": "the Materials Project"}, {"formula": "YCuAl", "space_group": "P-62m", "share_of_atoms": 0.167, "formation_energy_eV_per_atom": -0.483, "structure_is_from": "the Materials Project"}], "energy_above_that_mixture_meV_per_atom": 6}, "notes_on_the_results": {"notes": ["The formation energy is relative to hcp Y (ferromagnetic in r²SCAN, unlike the real metal; the moments lower that metal by about 40 meV per Y atom), hcp Mg, fcc Pd (ferromagnetic in r²SCAN, unlike the real metal; the moments lower that metal by about 10 meV per Pd atom), fcc Cu and fcc Al.", "No lower state came from starting with parallel or opposed spins."]}, "run_times": {"relaxation_and_ground_state": ["The learned potential PET-MAD, first guess at the structure, which DFT may not use (9 atoms): 11 s on 4 vCPUs (AMD EPYC).", "r²SCAN single point, 9 runs (9 atoms): from 14 s (180 k-points, light settings) to 32 s (480 k-points) on 4 vCPUs (AMD EPYC), summing to 3.5 min.", "r²SCAN single point, 5 runs (spin-polarised, light settings): from 13 s (9 atoms, 180 k-points) to 20 s (18 atoms, 96 k-points) on 16 vCPUs (AMD EPYC), summing to 89 s.", "r²SCAN relaxation, 2 runs (9 atoms): 15 s (224 k-points, 8 steps) and 18 s (480 k-points, 4 steps) on 16 vCPUs (AMD EPYC).", "r²SCAN single point with band energies (9 atoms, 240 k-points, bands at 198 k-points): 19 s on 16 vCPUs (AMD EPYC).", "Together these used 52 vCPU-minutes."]}}